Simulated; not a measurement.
{"formula": "TiTaCrMn", "space_group": "F-43m", "property": "Bader charges", "method": {"name": "r²SCAN, with Bader's analysis of the density", "program": "our DFT code", "known_error": "In our tests on over 100 crystals, our DFT code's and VASP's mean charges of an element differed by 0.01 e in the median, and by about 0.3 e at most, in perchlorates, where our DFT code's match a calculation with all the electrons."}, "notes": ["A Bader charge is not an oxidation state: in a salt it's usually smaller, and in an alloy it also counts how the atoms share the space.", "Our own script averages the atoms' charges, and gives any maximum of the density on a bond between two like atoms of a non-metal or metalloid to those atoms.", "Electrons between the atoms, as in an electride, count as an atom's unless the density has a maximum there.", "The values leave out spin–orbit coupling.", "The remaining notes are on the crystal's structure and ground state.", "r²SCAN puts the magnetic metals Cr, Fe and Co too low in energy beside many of their compounds, so one that has been made can seem unstable, most of all where that element is among its competing phases.", "r²SCAN can give a metal moments that are too large, or that the real one lacks, and can choose the wrong order."], "structure": {"cell": {"a": 6.107}, "sites": [["Ti", "4a", 0, 0, 0], ["Ta", "4b", 0.5, 0.5, 0.5], ["Cr", "4c", 0.25, 0.25, 0.25], ["Mn", "4d", 0.75, 0.75, 0.75]], "relaxed_in": "r²SCAN", "starting_structure": "a calculated one from the Alexandria database"}, "values": {"mean_charges_e": {"Ti": 1.22, "Ta": 0.17, "Cr": -0.41, "Mn": -0.98}, "mean_basin_volumes_Å3": {"Ti": 10.0, "Ta": 17.0, "Cr": 14.3, "Mn": 15.7}}, "ground_state": {"method": "r²SCAN", "program": "our DFT code", "energy_above_hull_meV_per_atom": 60, "magnetic_order": "ferromagnetic"}, "run_times": {"this_property": ["Our DFT code, r²SCAN single point with Bader charges (4 atoms, 16×16×16 k-mesh, spin-polarised): 92 s on 4 vCPUs (Intel Xeon)."]}}